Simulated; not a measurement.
{"series": "one dangling bond's passivants (at H100, a dangling bond on Si, backed by two Si and one O) in a stack of HfO₂/SiO₂ on Si(001) (model 2), by the passivant", "what_changes": "the passivant", "about": "These values are gathered from the members' own records, and the series may have further members that aren't given here. A pair of members is compared in the methods that have both. The methods disagree on it if two put it in opposite orders, each by more than any stated margin, and it's otherwise too close to tell if one is within that margin. Signs are counted likewise. A percentage is null where the mean size is within the margin. Agreement between methods doesn't show that they're right.", "quantities": [{"quantity": "the binding energy against the free atoms or radicals, in eV, with the Fermi level at mid-gap in Si", "methods_and_checks": ["Plane-wave PAW DFT, with waves that fade out about a cutoff of 510 eV and end at 561, the one k-point (¼, ¼, ¼) and 0.01 eV of Gaussian smearing. The meta-GGA r²SCAN and the screened hybrid HSE06 each relaxed all the atoms, at a fixed lattice. The learned potential PET-MAD proposed the forms. Each defect is in its lowest held charge, and a group such as OH is whole unless a note says otherwise. A layer's band edges are calculated apart, in the same functional on a k-mesh, and lined up by the potential at its inner atoms. They are the bulk material's, and lack a thin layer's confinement, though a monolayer's are those of the lone sheet. A crystal's have r²SCAN's shift from spin–orbit coupling, which nothing else has, and a glass's lie in the tails of its bands. Against 10 measured activation energies of H₂'s reaction with dangling bonds and of the H's loss, with zero-point terms, HSE06 was 0.35 eV off on average (16% of their size). That missed our marks, but beat predicting no change between like cases. The others' mean misses were: HISS 0.36 eV (17%), r²SCAN 0.39 eV (18%). At the Si and Ge of a channel, its barriers counted from H₂ in the gas were on average 0.33 eV too low (21%), and its energies to free an H atom 0.48 eV too high (18%). Some of the measured barriers count from H₂ dissolved in the oxide, which could move that first error by 0.1 eV (6%) either way. Those are all in Si, SiGe, SiC or SiO₂, and no other material's, passivant's or step's energy was checked. r²SCAN's anharmonic X–H stretches were on average 2.6% from 12 measured ones, some of them on free surfaces. That failed our check, as it did no better between like cases than predicting no change. Against 10 measured levels of dangling bonds at Si and SiC under SiO₂, HSE06 was 0.58 eV off on average (28% of the gap). That failed our check, as it did no better between like cases than predicting no change. On Si its +1/0 levels were on average 0.31 eV too low (28%), and its 0/−1 levels 0.13 eV too high (12%). On SiC those of a C adatom over a second-layer C, which may not be the measured centre, were 2.01 eV too high (62%). Against 46 measured levels of main-group defects in bulk crystals, placed in the middle of such stacks' channels, HSE06 gave a value for 43, and was 0.13 eV off on average (7% of the gap). That missed our marks, but beat predicting no change between like cases. Against 24 measured levels of transition metals placed likewise, HSE06 was 0.18 eV off on average (13% of the gap). That passed our check. Against 9 measured levels in insulators, which are less surely assigned, HSE06 gave a value for 7, and was 0.54 eV off on average (8% of the insulator's calculated gap), mostly too low. That missed our marks, but beat predicting no change between like cases. Against 36 measured valence offsets at insulators, HSE06 was 0.73 eV off on average (36% of their size), mostly too low. That missed our marks, but beat predicting no change between like cases. HSE06's isotropic hyperfine couplings were a median of 22% from 9 measured ones. That missed our marks, but beat predicting no change between like cases. For HfO₂/SiO₂ on Si(001) (model 2), the HSE06 barrier for holes from Si into amorphous SiO₂, as a mean over its interfaces, is 0.63 eV (14%) under the median of 4 laboratories' measurements. For HfO₂/SiO₂ on Si(001) (model 2), the HSE06 barrier for holes from amorphous HfO₂ into amorphous SiO₂, as a mean over its interfaces, is 0.32 eV (32%) under the median of 2 laboratories' measurements. For HfO₂/SiO₂ on Si(001) (model 2), the HSE06 barrier for electrons from the valence edge of Si into amorphous SiO₂, as a mean over its interfaces, is 0.60 eV (14%) under the median of 2 laboratories' measurements. On HfO₂/SiO₂ on Si(001) (model 2): The disorder of so small a cell leaves a built-in field of about 0.6 V/nm in the film, in HSE06, which shifts its levels with depth."], "members": [{"member": "F", "note": "The stack was built round an H atom at this site, so a larger passivant may have less room than one that was there as the insulator grew.", "HSE06": 6.23, "HISS": 6.35, "r²SCAN": 6.35}, {"member": "H", "HSE06": 3.64, "HISS": 3.71, "r²SCAN": 3.66}], "agreement": {"margin": 0.05, "all methods": {"on_each_member's_sign": {"agree": 2, "disagree": 0}, "on_each_pair's_order": {"agree": 1, "disagree": 0}}, "HISS against HSE06": {"on_each_member's_sign": {"agree": 2, "disagree": 0}, "on_each_pair's_order": {"agree": 1, "disagree": 0}, "mean_difference": 0.095, "mean_absolute_difference_as_percent_of_the_mean_size": 1.9, "mean_absolute_difference_in_changes_between_members_as_percent_of_their_mean_size": 1.9}, "r²SCAN against HSE06": {"on_each_member's_sign": {"agree": 2, "disagree": 0}, "on_each_pair's_order": {"agree": 1, "disagree": 0}, "mean_difference": 0.07, "mean_absolute_difference_as_percent_of_the_mean_size": 1.4, "mean_absolute_difference_in_changes_between_members_as_percent_of_their_mean_size": 3.9}}}, {"quantity": "the energy that passivation takes up, in eV, with atoms exchanged with their elements and the Fermi level at mid-gap in Si", "methods_and_checks": ["Plane-wave PAW DFT, with waves that fade out about a cutoff of 510 eV and end at 561, the one k-point (¼, ¼, ¼) and 0.01 eV of Gaussian smearing. The meta-GGA r²SCAN and the screened hybrid HSE06 each relaxed all the atoms, at a fixed lattice. The learned potential PET-MAD proposed the forms. Each defect is in its lowest held charge, and a group such as OH is whole unless a note says otherwise. A layer's band edges are calculated apart, in the same functional on a k-mesh, and lined up by the potential at its inner atoms. They are the bulk material's, and lack a thin layer's confinement, though a monolayer's are those of the lone sheet. A crystal's have r²SCAN's shift from spin–orbit coupling, which nothing else has, and a glass's lie in the tails of its bands. Against 10 measured activation energies of H₂'s reaction with dangling bonds and of the H's loss, with zero-point terms, HSE06 was 0.35 eV off on average (16% of their size). That missed our marks, but beat predicting no change between like cases. The others' mean misses were: HISS 0.36 eV (17%), r²SCAN 0.39 eV (18%). At the Si and Ge of a channel, its barriers counted from H₂ in the gas were on average 0.33 eV too low (21%), and its energies to free an H atom 0.48 eV too high (18%). Some of the measured barriers count from H₂ dissolved in the oxide, which could move that first error by 0.1 eV (6%) either way. Those are all in Si, SiGe, SiC or SiO₂, and no other material's, passivant's or step's energy was checked. r²SCAN's anharmonic X–H stretches were on average 2.6% from 12 measured ones, some of them on free surfaces. That failed our check, as it did no better between like cases than predicting no change. Against 10 measured levels of dangling bonds at Si and SiC under SiO₂, HSE06 was 0.58 eV off on average (28% of the gap). That failed our check, as it did no better between like cases than predicting no change. On Si its +1/0 levels were on average 0.31 eV too low (28%), and its 0/−1 levels 0.13 eV too high (12%). On SiC those of a C adatom over a second-layer C, which may not be the measured centre, were 2.01 eV too high (62%). Against 46 measured levels of main-group defects in bulk crystals, placed in the middle of such stacks' channels, HSE06 gave a value for 43, and was 0.13 eV off on average (7% of the gap). That missed our marks, but beat predicting no change between like cases. Against 24 measured levels of transition metals placed likewise, HSE06 was 0.18 eV off on average (13% of the gap). That passed our check. Against 9 measured levels in insulators, which are less surely assigned, HSE06 gave a value for 7, and was 0.54 eV off on average (8% of the insulator's calculated gap), mostly too low. That missed our marks, but beat predicting no change between like cases. Against 36 measured valence offsets at insulators, HSE06 was 0.73 eV off on average (36% of their size), mostly too low. That missed our marks, but beat predicting no change between like cases. HSE06's isotropic hyperfine couplings were a median of 22% from 9 measured ones. That missed our marks, but beat predicting no change between like cases. For HfO₂/SiO₂ on Si(001) (model 2), the HSE06 barrier for holes from Si into amorphous SiO₂, as a mean over its interfaces, is 0.63 eV (14%) under the median of 4 laboratories' measurements. For HfO₂/SiO₂ on Si(001) (model 2), the HSE06 barrier for holes from amorphous HfO₂ into amorphous SiO₂, as a mean over its interfaces, is 0.32 eV (32%) under the median of 2 laboratories' measurements. For HfO₂/SiO₂ on Si(001) (model 2), the HSE06 barrier for electrons from the valence edge of Si into amorphous SiO₂, as a mean over its interfaces, is 0.60 eV (14%) under the median of 2 laboratories' measurements. On HfO₂/SiO₂ on Si(001) (model 2): The disorder of so small a cell leaves a built-in field of about 0.6 V/nm in the film, in HSE06, which shifts its levels with depth."], "members": [{"member": "F", "note": "The stack was built round an H atom at this site, so a larger passivant may have less room than one that was there as the insulator grew.", "HSE06": -5.45, "HISS": -5.7, "r²SCAN": -5.49}, {"member": "H", "HSE06": -1.38, "HISS": -1.45, "r²SCAN": -1.33}], "agreement": {"margin": 0.05, "all methods": {"on_each_member's_sign": {"agree": 2, "disagree": 0}, "on_each_pair's_order": {"agree": 1, "disagree": 0}}, "HISS against HSE06": {"on_each_member's_sign": {"agree": 2, "disagree": 0}, "on_each_pair's_order": {"agree": 1, "disagree": 0}, "mean_difference": -0.16, "mean_absolute_difference_as_percent_of_the_mean_size": 4.7, "mean_absolute_difference_in_changes_between_members_as_percent_of_their_mean_size": 4.4}, "r²SCAN against HSE06": {"on_each_member's_sign": {"agree": 2, "disagree": 0}, "on_each_pair's_order": {"agree": 1, "disagree": 0}, "mean_difference": 0.005, "mean_absolute_difference_as_percent_of_the_mean_size": 1.3, "mean_absolute_difference_in_changes_between_members_as_percent_of_their_mean_size": 2.2}}}]}